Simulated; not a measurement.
{"title": "A matched pair for the selective deposition of Mo: Mo(cht)(CO)₃, with no inhibitor, on Mo(110) and on Si₃N₄", "precursor": "Mo(cht)(CO)₃ [tricarbonyl(cycloheptatriene)molybdenum]", "co-reactant": "H₂ [hydrogen]", "series": ["Selective deposition: each precursor, with no inhibitor, on two surfaces. The first is bare Mo(110), and the second is amorphous Si₃N₄ with 4.3 NH₂ and 4.3 NH per nm²", "Selective deposition: Mo(cht)(CO)₃ [tricarbonyl(cycloheptatriene)molybdenum], with no inhibitor, on two surfaces. The first is bare Mo(110), and the second is each member in turn"], "method": "Plane-wave PAW DFT, on periodic slabs. Learned potentials quenched any glass and proposed the poses and paths, and r²SCAN+rVV10 refined the lowest, so it gives the structures, bond lengths and charges. The other functionals' energies are single points on those structures, with hybrids only where the slab has a gap. A lower pose or path may exist, and only a few sorts of first reaction were searched.", "known_errors": "Such calculations failed our test of whether they predict a measured selectivity. A kinetic rule, which we fixed beforehand, turned their energies into a call of growth on one surface, on the other, or with no selectivity. It was right for 22 of 50 published cases (44%), where always saying “no selectivity” is right for 25. Of the 25 selective cases it got 6 and had 3 backwards, and it called 9 of the other 25 selective. Where all the functionals agreed it was right for 19 of 38. On 24 further cases it got 11, as does that same guess. This tests the slabs, the energies and that rule together, and says nothing of any one energy's accuracy. The simpler comparisons of rates that are given here weren't tested themselves, and neither they nor the methods' agreement should be read as a forecast of whether or where a film grows. Each surface is one small, ideal patch, which is taken to stay as it is. A rate is that of the most reactive site that was found, however scarce, so a face with few such sites can seem as reactive as one with many. Steps, grain boundaries, dirt, later reactions, the precursor's decomposition in the gas and the growth of nuclei are left out, so a ratio of first steps' rates isn't a film's selectivity. This method's transition states missed our check against measurements: r²SCAN+rVV10 put 18 of 19, mostly of small molecules on silicon and metals, lower against the gas than experiments do, and was off by 0.38 eV on average (76% of their mean size, or 3.7 decades in a rate at 250 °C), and rev-vdW-DF2 by 0.30 eV (59%). A second check judged r²SCAN+rVV10's mean errors by pass marks that we fixed beforehand. Its measurements are mostly of small molecules, and its desorptions mostly of weakly bound ones, near 200 K. The 55 free-energy barriers to desorption from metals were 22% off, mostly too high, which passes, but is no better than guessing one value for all (rev-vdW-DF2 was 30% off, mostly too low, and misses). Without Au and Ag r²SCAN+rVV10's error is 32%, which would miss. The 31 on bare oxides and graphite were 18% off, which passes (rev-vdW-DF2 was 29% off, and misses). The 20 prefactors of desorption were 1.5 decades off, mostly too high, which only just passes, but is no better than guessing one value for all. The 16 free-energy barriers to a first reaction on metals were 26% off, mostly too low, which misses (rev-vdW-DF2 was 26% off, mostly too low, and misses). The 14 free-energy barriers to a layer's decomposition on metals were 51% off, mostly too high, which misses, and is no better than guessing one value for all (rev-vdW-DF2 was 50% off, and misses). The worst was four times too high, in a perfect layer that left its fragments no free site, and 3 more layers gave no value. The 10 chances that a precursor reacts at a collision were 4.2 decades off, too high in 8, which misses, and is no better than guessing one value for all (rev-vdW-DF2 was 4.0 decades off, too high in 8, and misses). About half of those references are our estimates from the dose that saturates a face, whereas the calculation is for its best site. The 12 chances that H₂ or CH₄ reacts at a collision with a metal were 1.6 decades off, too high in 12, which passes (rev-vdW-DF2 was 1.0 decades off, too high in 10, and passes). The 43 full layers' densities were 27% off, which misses. On metals the outcome was right for 42 of 43 molecules that react on heating, and 18 of 27 that leave whole, which misses. Another 5 of its slowest cases hadn't ended. No rate was checked for a precursor of Mo, Ru or Hf, on a native oxide, or for any precursor on a layer. The Si₃N₄ slab isn't in its lowest form. The values here count from the slab as it was prepared, unless they say otherwise.", "definitions": "Energies are electronic ones, in eV, with no zero-point term. A binding energy, a top and a reaction energy count from the surface and the molecule apart, and are negative where they lie lower. A reaction's top is its highest saddle, or what stands in for one, and its products may lie higher still. Its barrier is that top above the whole molecule's bound state, as it's given. No barrier was searched between that state and the gas or a path's start, so the desorption barrier is taken as the binding's size. A reaction's values are those of the site where its path was followed, and its product may lie lower at another. A table of the fastest reaction's rates takes each method's own fastest at each temperature. A star marks what is bound to the surface, and ·H a molecule or ligand that has taken up a hydrogen.", "rates": {"about": "Rates are by transition-state theory, from each named method's energies on r²SCAN+rVV10's structures, with a value for each temperature. The spread is the range of the methods' logarithms. rev-vdW-DF2 and optB88-vdW are close kin, so their agreement shows little. Gases are ideal, with their translation, rigid rotation, symmetry number and spin. Calculated vibrations are r²SCAN+rVV10's harmonic ones, of the whole molecule and of the surface's light atoms that it engages. A small imaginary one counts as real, and any under 50 cm⁻¹ is raised to that. Estimated vibrations come from a rule of ours, which turns a gas's rigid motions into soft vibrations and is fitted to calculated ones, so their prefactors are only typical ones. On 919 calculated states, most of them outside that fit, it misses the free energy's thermal part by 12% on average (about 13-fold in a rate at 280 °C), and by far more with bulky ligands, so it's shifted to match a like calculated state where there is one. Where H₂ meets a precursor's fragment, the estimate for a top or an added product is instead the median of the like calculated ones, which misses those by 7% on average. Every site is taken to cover 0.2 nm², to match the calculated one, to ignore its neighbours and to trap each molecule that strikes it while it's empty. Desorption follows from that by detailed balance. “At once” marks a constant over kT/h, about 10¹³ s⁻¹, where this theory fails and no spread is given. A reaction's rate is how fast an unreacted site is converted for good, if that were its only reaction. A product can fall back until its by-product leaves, or until a further step uses it up, which is assumed to take a second. Only the time that a site spends unreacted is counted, so a rate can exceed that step's. An H atom that splits off an arriving molecule on a metal is assumed not to return. The rate includes the wait for a molecule, so it can't exceed the collisions, and methods that all reach that limit may still differ on the barrier. Tunnelling, other conformers and a weakly bound molecule's free gliding are left out, so the spread isn't the whole error. These are single steps on an ideal face, and not rates of growth.", "celsius": [150, 250, 350], "pressures_Pa": {"precursor": 10, "co-reactant": 100}}, "surfaces": {"Mo(110)": {"is": "bare Mo(110)", "work_function_eV": {"r²SCAN+rVV10": 4.74}}, "Si₃N₄": {"is": "amorphous Si₃N₄ with 4.3 NH₂ and 4.3 NH per nm²", "note": "This is one patch of 1.2 nm² of one glass, whose sites differ from each other and from other patches'. Its top has tetrahedra that share an edge, which may be unusually reactive.", "slab's_band_edges_from_the_vacuum_eV": {"r²SCAN+rVV10": {"highest_filled": -4.53, "lowest_empty": -0.76}, "HSE06-D3(BJ)": {"highest_filled": -5.15, "lowest_empty": -0.75}}}}, "precursor_on_the_clean_surfaces": {"Mo(110)": {"cell": "1.12 nm², 64 atoms before the gas, 3×3 k-points and 540 eV", "doubts": ["Some of these results are doubtful; see the notes after them."], "whole_molecule": {"held_by": "4 bonds between its Mo and the face's Mo, 10 bonds between its C and the face's Mo and 4 bonds between its O and the face's Mo", "shortest_distances_Å": {"its Mo to the face's Mo": 2.72, "its C to the face's Mo": 2.2, "its O to the face's Mo": 2.12}, "its_most_stretched_bond": "Mo–C, by 48%", "bader_charge_of_the_bound_molecule_e": -2.9, "binding_energy_eV": {"r²SCAN+rVV10": -5.95, "rev-vdW-DF2": -5.33, "optB88-vdW": -4.95, "spread": "1.00 eV (17%)"}, "vibrations": "calculated", "desorption": {"log10_prefactor_per_second_at_250_C": 20.7, "log10_rate_constant_per_second": {"r²SCAN+rVV10": [-52.1, -38.1, -28.7], "rev-vdW-DF2": [-44.7, -32.1, -23.7], "optB88-vdW": [-40.2, -28.5, -20.6], "spread": [11.9, 9.6, 8.1]}}}, "fastest_reaction_by_r²SCAN+rVV10_at_250_C": {"equation": "Mo(cht)(CO)₃ → Mo(cht)(CO)₂* + CO*", "doubts": ["Some of these results are doubtful; see the notes after them."], "sort": "scission of its Mo–CO bond", "lengths_at_its_top_Å": {"Mo–C, parting": 2.58}, "bader_charge_of_the_gas's_atoms_at_its_end_e": -3.26, "barrier_eV": {"r²SCAN+rVV10": 0.34, "rev-vdW-DF2": 0.39, "optB88-vdW": 0.3, "spread": "0.09 eV (26%)"}, "top_eV": {"r²SCAN+rVV10": -5.6, "rev-vdW-DF2": -4.94, "optB88-vdW": -4.64, "spread": "0.96 eV (17%)"}, "reaction_energy_eV": {"r²SCAN+rVV10": -6.26, "rev-vdW-DF2": -5.57, "optB88-vdW": -5.29, "spread": "0.97 eV (15%)"}, "vibrations": "calculated", "log10_prefactor_per_second_at_250_C": 12.4, "notes_on_the_results": {"doubts": ["By r²SCAN+rVV10 at 250 °C its product mostly falls back, so its rate rests on the assumed further step, and would be higher if that is quicker, as when its parts move apart on the metal or one of them desorbs.", "One of its bonds parts where no saddle was located, so its saddle is that of another stage.", "Its reaction energy is that of a lower form of the product, to which no way was calculated."]}}, "log10_rate_of_the_fastest_reaction_per_site_per_second": {"r²SCAN+rVV10": [2.4, 2.0, 1.6], "rev-vdW-DF2": [1.5, 1.2, 1.0], "optB88-vdW": [2.7, 2.2, 1.8], "spread": [1.2, 1.0, 0.8]}, "notes_on_the_results": {"doubts": ["The bound molecule has a bond far longer than in the gas (Mo–C, by 48%), so it's only loosely called whole. Its binding, and the barriers that count from it, are those of a molecule that has already opened or partly come apart."]}}}, "co_reactant_on_the_clean_surface": {"Mo(110)": {"cell": "1.12 nm², 64 atoms before the gas, 3×3 k-points and 510 eV", "whole_molecule": {"held_by": "2 bonds between its H and the face's Mo", "shortest_distances_Å": {"its H to the face's Mo": 1.88}, "its_most_stretched_bond": "H–H, by 17%", "bader_charge_of_the_bound_molecule_e": -0.17, "binding_energy_eV": {"r²SCAN+rVV10": -0.5, "rev-vdW-DF2": -0.4, "optB88-vdW": -0.35, "spread": "0.15 eV (30%)"}, "vibrations": "calculated", "desorption": {"log10_prefactor_per_second_at_250_C": 14.5, "log10_rate_constant_per_second": {"r²SCAN+rVV10": [9.2, 10.2, 10.9], "rev-vdW-DF2": [10.3, 11.1, 11.7], "optB88-vdW": [10.9, 11.6, 12.1], "spread": [1.7, 1.4, 1.2]}}}, "fastest_reaction_by_r²SCAN+rVV10_at_250_C": {"equation": "H₂ → H* + H*", "sort": "scission of its H–H bond", "lengths_at_its_top_Å": {"H–H, parting": 1.06}, "bader_charge_of_the_gas's_atoms_at_its_end_e": -0.98, "barrier_eV": {"r²SCAN+rVV10": 0.05, "rev-vdW-DF2": 0.07, "optB88-vdW": 0.08, "spread": "0.03 eV"}, "top_eV": {"r²SCAN+rVV10": -0.45, "rev-vdW-DF2": -0.34, "optB88-vdW": -0.27, "spread": "0.18 eV (40%)"}, "reaction_energy_eV": {"r²SCAN+rVV10": -1.62, "rev-vdW-DF2": -1.41, "optB88-vdW": -1.33, "spread": "0.29 eV (18%)"}, "vibrations": "calculated"}, "log10_rate_of_the_fastest_reaction_per_site_per_second": {"r²SCAN+rVV10": [6.3, 6.2, 6.2], "rev-vdW-DF2": [6.3, 6.2, 6.1], "optB88-vdW": [6.2, 6.2, 6.1], "spread": [0.1, 0.0, 0.1]}}}, "co_reactant_on_what_the_precursor_leaves_at_250_C": {"Si₃N₄": {"the_fragment": "It's the product of Mo(cht)(CO)₃ → Mo(cht)(CO)₂* + CO. The fragment is taken as given. By r²SCAN+rVV10 at 250 °C and 10 Pa it forms at 10^-7.9 s⁻¹ for each site. An atom that is called the face's may be the fragment's.", "cell": "1.16 nm², 125 atoms before the gas, 1×1 k-points and 540 eV", "whole_molecule": {"held_by": "no bond or hydrogen bond, going by distances", "shortest_distances_Å": {"its H to the face's O": 2.68}, "bader_charge_of_the_bound_molecule_e": 0.0, "binding_energy_eV": {"r²SCAN+rVV10": -0.08, "rev-vdW-DF2": -0.08, "optB88-vdW": -0.1, "HSE06-D3(BJ)": -0.09, "ωB97M-V": -0.09, "spread": "0.02 eV"}, "vibrations": "calculated", "desorption": {"log10_rate_constant_per_second": {"r²SCAN+rVV10": ["at once", "at once", "at once"], "rev-vdW-DF2": ["at once", "at once", "at once"], "optB88-vdW": [12.9, 13.0, 13.0], "HSE06-D3(BJ)": ["at once", "at once", 13.1], "ωB97M-V": ["at once", "at once", 13.1]}}}, "fastest_reaction_by_r²SCAN+rVV10_at_250_C": {"equation": "Mo(cht)(CO)₂* + H₂ → Mo(cht)(CO)₂(H₂), which leaves the face", "sort": "displacement of the whole fragment from the face", "lengths_at_its_top_Å": {"Mo–N, parting": 2.89, "Mo–H, forming": 2.32}, "barrier_eV": {"r²SCAN+rVV10": 1.01, "rev-vdW-DF2": 1.05, "optB88-vdW": 1.05, "HSE06-D3(BJ)": 1.05, "ωB97M-V": 0.98, "spread": "0.07 eV (7%)"}, "top_eV": {"r²SCAN+rVV10": 0.93, "rev-vdW-DF2": 0.97, "optB88-vdW": 0.95, "HSE06-D3(BJ)": 0.96, "ωB97M-V": 0.89, "spread": "0.08 eV (9%)"}, "reaction_energy_with_the_by_product_in_the_gas_eV": {"r²SCAN+rVV10": 1.15, "rev-vdW-DF2": 1.08, "optB88-vdW": 1.32, "HSE06-D3(BJ)": 1.24, "ωB97M-V": 1.11, "spread": "0.24 eV (21%)"}, "desorption_barrier_of_the_by_product_eV": {"r²SCAN+rVV10": 0.9, "rev-vdW-DF2": 0.8, "optB88-vdW": 1.02, "HSE06-D3(BJ)": 1.01, "ωB97M-V": 0.96, "spread": "0.22 eV (24%)"}, "vibrations": "calculated", "log10_prefactor_per_second_at_250_C": 12.0, "notes_on_the_results": {"doubts": ["A path with a saddle 0.50 eV lower was passed over, for its poorer product or its other stages."]}}, "log10_rate_of_the_fastest_reaction_per_site_per_second": {"r²SCAN+rVV10": [-7.0, -4.7, -3.2], "rev-vdW-DF2": [-7.5, -5.1, -3.5], "optB88-vdW": [-7.2, -4.9, -3.3], "HSE06-D3(BJ)": [-7.4, -5.0, -3.4], "ωB97M-V": [-6.5, -4.3, -2.8], "spread": [1.0, 0.8, 0.7]}, "other_reactions": [{"equation": "Mo(cht)(CO)₂* + H₂ → MoH(cht)(CO)₂* + H*, with that H on an atom that held the fragment", "r²SCAN+rVV10": {"top_eV": 0.95}, "notes_on_the_results": {"doubts": ["At 250 °C its product mostly falls back.", "At its path's end the fragment's metal has lost its last bond to the face, which the equation doesn't show.", "A path with a saddle 0.13 eV lower was passed over, for its poorer product or its other stages."]}}, {"equation": "Mo(cht)(CO)₂* + H₂ → MoH(CO)₂(cht·H)*", "doubts": ["Some of these results are doubtful; see the notes after them."], "r²SCAN+rVV10": {"top_eV": 1.14, "reaction_energy_eV": 0.25}, "notes_on_the_results": {"doubts": ["At 250 °C its product mostly falls back.", "A path with a saddle 0.27 eV lower was passed over, for its poorer product or its other stages.", "Its reaction energy is that of a lower form of the product, to which no way was calculated."]}}, {"equation": "Mo(cht)(CO)₂* + H₂ → Mo(cht)(CO)(H₂)* + CO", "r²SCAN+rVV10": {"top_eV": 1.92, "reaction_energy_with_the_by_product_in_the_gas_eV": 1.48}}]}}, "comparison": {"about": "These are calculated steps on ideal slabs, and no forecast of whether or where a film grows, even where the methods agree. A rule that we built on such steps called 22 of 50 published cases of selective deposition rightly (44%), where always saying “no selectivity” gets 25. What follows comes from the same states as the rates above. The precursor's uptake is how often an empty site gains it for at least a second. Where the bound molecule stays that long, every collision is assumed to count, less any that a calculated saddle before that state turns back. Otherwise it's the collisions times the chance of its likeliest reaction that leaves its central atom there. It has a range where a product can fall back or carry that atom off, or where the whole molecule, if it ignored its neighbours, would fill most sites but leaves within a second, as the further step that uses that state up takes a second or no time. Where r²SCAN+rVV10 has a by-product leave within that second, its calculated exit is the further step, and gives no range.", "log10_of_the_precursor's_uptake_on_Mo(110)_over_that_on_Si₃N₄": {"r²SCAN+rVV10": ["6.9 to 13.5", "6.8 to 12.0", "6.7 to 11.0"], "rev-vdW-DF2": ["7.5 to 15.4", "7.3 to 13.5", "7.2 to 12.2"], "optB88-vdW": ["4.8 to 12.3", "5.1 to 11.0", "5.3 to 10.1"], "spread": [3.1, 2.5, 2.1]}, "at_250_C": "By r²SCAN+rVV10, on Mo(110) the precursor binds by 5.9 eV and stays, and is assumed to be taken up at every collision, which is an upper limit, as any barrier on its way in is left out. On Mo(110) its bound state already has a bond far longer than in the gas, and so is partly reacted. On Si₃N₄ the precursor is taken up by reacting (Mo(cht)(CO)₃ → Mo(cht)(CO)₂* + CO), at about 10^-8 s⁻¹, or at very roughly 10^-3 s⁻¹ if the product of another path (N–H* + Mo(cht)(CO)₃ → N–Mo(CO)₃(cht·H)*), which can fall back, is used up at once. Its calculated uptake is at least tenfold faster on Mo(110) by all 3 methods."}, "run_times": {"about": "Measured hours of all the calculations that this pair draws on, most of which other records share. A card is a GPU.", "programs": ["dft", "dft", "PET-MAD-S 1.6.0", "simple-dftd3 1.7"], "r²SCAN+rVV10": {"core_hours": 974.18, "card_hours": 0.48}, "rev-vdW-DF2": {"core_hours": 34.92}, "optB88-vdW": {"core_hours": 31.71}, "HSE06-D3(BJ)": {"core_hours": 26.81, "card_hours": 0.05}, "ωB97M-V": {"core_hours": 175.41, "card_hours": 0.11}, "searches, and other runs": {"core_hours": 306.43, "card_hours": 0.28}}}